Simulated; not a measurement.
{"formula": "NaNbO3", "space_group": "Pbcm", "property": "orbital make-up of the electronic states", "method": {"name": "r²SCAN, with Löwdin's projections of the states", "program": "our DFT code", "known_error": "In our tests on 61 crystals, our DFT code and VASP agreed within 0.05 eV on a centre and 1 point on a share nine times in ten, but another choice of orbitals often changes a share by 10 to 60% of itself, and typically moves a centre by 0.1 eV, or by 0.3 for an early metal's d and 0.7 for a metal's p."}, "notes": ["Our DFT code projects the states on free atoms' orbitals, made orthogonal by Löwdin's method, and our own script averages over energy, so counts and shares are approximate.", "A shell's centre is the mean energy of the middle 80% of its filled states, over all its element's atoms, and its marks are the means around their 10% and 90% points. Its count includes its share of the bonds, so a formally empty shell has one too.", "What a shell has below the lowest energy that is counted, as in the 2s bands of N, O and F, is left out, so its count can be short.", "Energies are from the valence-band top, and states are counted down to −12 eV. A shell may have gaps between its marks, so its centre is a mean and needn't be a level. Weight in a distant band can pull a mark far out, and the centre too.", "The shares of the highest filled and the lowest empty state are means over any states that are degenerate with them. Those within 0.3 eV can differ, since a flatter band nearby can outweigh that state.", "The rest of the states lies in shells that aren't named, such as most elements' outer s, or in no orbital, as between the atoms. Most metals' empty p shells aren't projected on, so their neighbours' counts and shares take in part of that weight.", "The remaining notes are on the crystal's structure and ground state.", "The gap in r²SCAN is typically 20 to 30% too narrow, by our tests."], "structure": {"cell": {"a": 5.503, "b": 5.579, "c": 15.452}, "sites": [["Na", "4c", 0.2582, 0.25, 0], ["Na", "4d", 0.2598, 0.2034, 0.25], ["Nb", "8e", 0.2438, 0.724, 0.1252], ["O", "4c", 0.6827, 0.25, 0], ["O", "4d", 0.1812, 0.7752, 0.25], ["O", "8e", 0.0411, 0.0449, 0.1079], ["O", "8e", 0.4579, 0.0337, 0.6428]], "relaxed_in": "r²SCAN", "starting_structure": "a measured one from the Crystallography Open Database"}, "values": {"filled_shells": {"Nb 4d": {"electrons_per_atom": 2.5, "centre_eV": -3.47, "lower_mark_eV": -4.8, "upper_mark_eV": -1.8}, "O 2p": {"electrons_per_atom": 4.9, "centre_eV": -2.04, "lower_mark_eV": -4.3, "upper_mark_eV": -0.4}}, "shares_within_0.3_eV_of_the_valence_band_top_percent": {"O 2p": 98, "the rest": 1}, "shares_within_0.3_eV_of_the_conduction_band_bottom_percent": {"Nb 4d": 90, "O 2p": 8, "the rest": 2}, "shares_of_the_highest_filled_state_percent": {"O 2p": 99, "the rest": 1}, "shares_of_the_lowest_empty_state_percent": {"Nb 4d": 93, "O 2p": 6, "the rest": 1}}, "ground_state": {"method": "r²SCAN", "program": "our DFT code", "energy_above_hull_meV_per_atom": 0, "magnetic_order": "none"}, "run_times": {"this_property": ["Our DFT code, r²SCAN single point with density of states (40 atoms, 75 k-points, 400-point k-mesh for the density of states): 1.9 min on 16 vCPUs (Intel Xeon)."]}}